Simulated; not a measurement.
{"formula": "CaInAlS4", "space_group": "Cmcm", "property": "phonon spectrum", "method": {"name": "harmonic phonons by finite displacements in r²SCAN", "program": "The DFT code for the forces and phonopy 4.13 for the interpolation, with our own scripts for the force constants and sums", "known_error": "In our tests of r²SCAN on insulators without moments, the highest optical frequency at Γ, without any longitudinal shift, was typically 1.3% from the measured one (91 crystals) and the entropy at 298 K 1.2% (62), with nine in ten within about 6 and 4%, but one soft polar mode was 30% too low."}, "notes": ["The force constants are from frozen waves at 6 distinct wavevectors, on a superlattice that is at least 13 Å across.", "The LO–TO splitting is from Born charges and ε∞ found by perturbation theory with r²SCAN.", "The optical frequencies at Γ are without the shift of the longitudinal modes.", "The sums over the modes are given whether or not the crystal survives to each temperature, and leave out anharmonicity and thermal expansion.", "An instability between the calculated wavevectors could be missed, as could a weak one to a uniform strain.", "The Debye temperature is that of a Debye spectrum with the same mean frequency, and can lie far from the usual one, which rests on the sound waves.", "The dispersion's lines are in the reciprocal axes of the conventional cell, and run from Γ up to the wave that doubles the primitive cell. A point with * is interpolated, which is least sure for the lowest branches, and can make a real mode imaginary. At ζ = 0 the longitudinal modes have their shift for that direction.", "Wavevectors q are in the reciprocal axes of the conventional cell. After ≡ comes the shortest equivalent one.", "The remaining notes are on the crystal's structure and ground state.", "The gap in r²SCAN is typically 20 to 30% too narrow, by our tests."], "values": {"has_imaginary_modes": false, "highest_frequency_cm-1": 502, "optical_frequencies_at_gamma_cm-1": [40, 45, 62, 67, 84, 86, 109, 119, 123, 132, 140, 152, 160, 163, 180, 187, 198, 217, 233, 234, 234, 241, 245, 260, 264, 285, 306, 309, 313, 326, 327, 364, 367, 387, 392, 426, 434, 459, 467], "highest_longitudinal_frequency_at_gamma_cm-1": 502, "frequencies_at_zone_boundary_cm-1": {"q = (1, 0, 0) ≡ (0, 1, 0)": [25, 42, 50, 58, 60, 64, 75, 76, 80, 96, 101, 116, 139, 149, 151, 155, 159, 173, 183, 186, 222, 227, 236, 242, 251, 253, 260, 265, 293, 305, 308, 311, 332, 336, 366, 368, 391, 394, 431, 433, 476, 482], "q = (1/2, 1/2, 0)": [43, 47, 58, 63, 72, 77, 78, 90, 99, 107, 112, 112, 119, 130, 143, 164, 171, 185, 194, 207, 218, 219, 221, 230, 243, 261, 268, 270, 288, 303, 306, 309, 327, 334, 357, 378, 395, 418, 429, 432, 458, 476], "q = (0, 0, 1/2)": [43, 43, 55, 55, 55, 55, 99, 99, 99, 99, 129, 129, 143, 143, 146, 146, 178, 178, 200, 200, 210, 210, 221, 221, 252, 252, 262, 262, 291, 291, 310, 310, 341, 341, 365, 365, 389, 389, 444, 444, 473, 473], "q = (1, 0, 1/2) ≡ (0, 1, 1/2)": [50, 50, 52, 52, 62, 62, 95, 95, 107, 107, 129, 129, 133, 133, 144, 144, 180, 180, 198, 198, 218, 218, 221, 221, 243, 243, 262, 262, 300, 300, 307, 307, 339, 339, 368, 368, 392, 392, 451, 451, 461, 461], "q = (1/2, 1/2, 1/2)": [62, 62, 72, 72, 89, 89, 97, 97, 112, 112, 123, 123, 136, 136, 141, 141, 170, 170, 195, 195, 203, 203, 241, 241, 243, 243, 268, 268, 295, 295, 303, 303, 337, 337, 365, 365, 405, 405, 443, 443, 460, 460]}, "dispersion_cm-1": {"(ζ, 0, 0)": {"ζ = 0": [0, 0, 0, 40, 45, 62, 84, 86, 88, 109, 123, 123, 132, 140, 152, 160, 163, 180, 187, 198, 217, 233, 234, 241, 245, 245, 264, 284, 285, 306, 309, 313, 327, 327, 364, 367, 387, 426, 434, 437, 459, 467], "ζ = 1/2*": [39, 43, 51, 58, 63, 69, 82, 99, 99, 108, 112, 115, 116, 141, 160, 165, 170, 174, 196, 204, 207, 214, 219, 243, 244, 255, 268, 270, 288, 307, 307, 311, 326, 334, 358, 374, 394, 423, 429, 431, 465, 466], "ζ = 1": [25, 42, 50, 58, 60, 64, 75, 76, 80, 96, 101, 116, 139, 149, 151, 155, 159, 173, 183, 186, 222, 227, 236, 242, 251, 253, 260, 265, 293, 305, 308, 311, 332, 336, 366, 368, 391, 394, 431, 433, 476, 482]}, "(0, ζ, 0)": {"ζ = 0": [0, 0, 0, 40, 45, 62, 67, 84, 86, 109, 119, 123, 132, 140, 152, 160, 163, 180, 187, 214, 217, 234, 234, 241, 243, 245, 260, 264, 285, 306, 309, 313, 327, 356, 364, 367, 387, 392, 426, 434, 459, 502], "ζ = 1/2*": [18, 22, 48, 51, 60, 69, 76, 81, 89, 103, 108, 114, 130, 137, 140, 159, 161, 166, 196, 207, 229, 230, 232, 235, 244, 256, 260, 265, 292, 304, 305, 309, 328, 348, 364, 369, 389, 393, 428, 434, 464, 495], "ζ = 1": [25, 42, 50, 58, 60, 64, 75, 76, 80, 96, 101, 116, 139, 149, 151, 155, 159, 173, 183, 186, 222, 227, 236, 242, 251, 253, 260, 265, 293, 305, 308, 311, 332, 336, 366, 368, 391, 394, 431, 433, 476, 482]}, "(0, 0, ζ)": {"ζ = 0": [0, 0, 0, 40, 45, 62, 67, 85, 86, 109, 119, 123, 132, 140, 152, 160, 163, 180, 187, 198, 233, 233, 234, 234, 245, 246, 260, 264, 285, 306, 313, 324, 327, 327, 364, 367, 387, 392, 434, 459, 467, 476], "ζ = 1/4*": [21, 26, 48, 60, 63, 64, 74, 78, 98, 101, 111, 135, 136, 143, 151, 165, 168, 169, 191, 199, 222, 224, 228, 229, 248, 251, 261, 263, 288, 298, 312, 313, 334, 338, 364, 366, 388, 391, 438, 453, 468, 476], "ζ = 1/2": [43, 43, 55, 55, 55, 55, 99, 99, 99, 99, 129, 129, 143, 143, 146, 146, 178, 178, 200, 200, 210, 210, 221, 221, 252, 252, 262, 262, 291, 291, 310, 310, 341, 341, 365, 365, 389, 389, 444, 444, 473, 473]}}, "density_of_states": {"bin_width_cm-1": 25, "percent_of_modes": [0, 2, 10, 8, 7, 7, 5, 5, 6, 8, 6, 3, 6, 5, 5, 3, 2, 5, 4, 1]}, "mean_frequency_cm-1": 224, "mean_frequency_by_element_cm-1": {"Ca": 180, "In": 122, "Al": 326, "S": 235}, "debye_temperature_of_the_mean_frequency_K": 430, "widest_gap_cm-1": 9, "branch_groups": [{"branches": 36, "range_cm-1": [0, 378], "kinetic_energy_percent": {"S": 60, "Ca": 17, "In": 17}}, {"branches": 6, "range_cm-1": [387, 502], "kinetic_energy_percent": {"Al": 59, "S": 41}}], "zero_point_energy_meV_per_atom": 41.7, "vibrational_free_energy_meV_per_atom": {"50 K": 41, "100 K": 38, "200 K": 22, "298 K": -4, "600 K": -124, "1000 K": -341}, "vibrational_entropy_J_per_K_mol_atoms": {"50 K": 3.3, "100 K": 9.6, "200 K": 20.9, "298 K": 29.3, "600 K": 45.6, "1000 K": 58.1}, "isochoric_heat_capacity_J_per_K_mol_atoms": {"50 K": 5.9, "100 K": 12.6, "200 K": 19.6, "298 K": 22.2, "600 K": 24.2, "1000 K": 24.7}, "isochoric_specific_heat_at_298_K_J_per_g_K": 0.5, "mean_on_site_force_constant_N_per_m": {"Ca": 88, "In": 159, "Al": 200, "S": 130}, "rms_displacement_along_one_axis_at_298_K_Å": {"Ca": 0.112, "In": 0.116, "Al": 0.104, "S": 0.121}, "rms_displacement_along_one_axis_at_0_K_Å": {"Ca": 0.054, "In": 0.043, "Al": 0.053, "S": 0.057}, "rms_displacement_by_axis_at_298_K_Å": {"Ca": {"a": 0.12, "b": 0.11, "c": 0.105}, "In": {"a": 0.134, "b": 0.101, "c": 0.112}, "Al": {"a": 0.11, "b": 0.097, "c": 0.104}, "S": {"a": 0.143, "b": 0.104, "c": 0.113}}}, "structure": {"cell": {"a": 7.555, "b": 11.586, "c": 7.733}, "sites": [["Ca", "4a", 0, 0, 0], ["In", "4c", 0, 0.3543, 0.25], ["Al", "4c", 0, 0.6413, 0.25], ["S", "8f", 0, 0.242, 0.5186], ["S", "8g", 0.2287, 0.5123, 0.25]], "relaxed_in": "r²SCAN", "starting_structure": "a calculated one from the Alexandria database"}, "ground_state": {"method": "r²SCAN", "program": "dft", "energy_above_hull_meV_per_atom": 35, "magnetic_order": "none"}, "notes_on_the_results": {"notes": ["The zone's boundary is listed only where a wave doubles the cell. The softest mode there has 49% of its kinetic energy on In and 36% on S, and moves the atoms mostly along c."]}, "run_times": {"this_property": ["r²SCAN single point, 17 runs (14 atoms, 64 k-points): 26 to 45 s each on 4 vCPUs (Intel Xeon), summing to 11 min.", "r²SCAN single point, 47 runs (28 atoms, 32 k-points): 8 to 40 s each on 16 vCPUs, summing to 15 min.", "r²SCAN DFPT permittivity and Born charges with their ground state (14 atoms, 48 k-points, further k-points of its own for the field's response): 32 s on 16 vCPUs (AMD EPYC).", "phonopy, phonon spectrum and thermal properties from given force constants (14 atoms): 3 s on 4 vCPUs (AMD EPYC).", "phonopy, phonon density of states from given force constants (14 atoms): 2 s on 4 vCPUs (AMD EPYC).", "phonopy, phonon dispersion from given force constants (14 atoms): 2 s on 4 vCPUs (AMD EPYC).", "Together these used 4.9 vCPU-hours."]}}